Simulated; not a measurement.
{"formula": "SmAsS", "space_group": "Pnma", "property": "surface energy and work function", "of": {"face": "(0 1 0)", "termination": "SmAsS, with SmAsS at 1.94 Å beneath it as cut"}, "method": {"name": "r²SCAN on a slab", "program": "our DFT code", "known_error": "In our r²SCAN tests, work functions were 0.2 eV too low on average and up to 0.7 (37 faces of 16 crystals), and five elements' mean surface energies within 21% of measurement; compounds' are untested."}, "notes": ["The surface stress is rough: in our test on one face of a metal, it went from 0.8 to 1.9 N/m with the mesh and the thickness.", "The cut breaks 11.8 Sm–S (2.84 to 2.85 Å), 5.9 Sm–As (3.21 Å) and 2.9 As–As (2.55 Å) bonds per nm², besides 2.9 As–As (2.98 Å) contacts, for the two new faces together.", "The slab is bare and stoichiometric. A learned potential (PET-OMat) chose its cut and starting positions, from which r²SCAN relaxed it. A reconstruction may have been missed, and no other thickness was tried.", "The remaining notes are on the crystal's structure and ground state.", "Sm is calculated as trivalent, with its 4f electrons held in the core, so their moment and levels are left out. Its PAW file is pslibrary's, regenerated with an added f projector that was set by agreement with VASP.", "Sm's empty 4f level may really lie below the conduction band, and narrow the gap."], "caution": "Some of these results are doubtful; see the notes after them.", "structure": {"cell": {"a": 17.316, "b": 3.872, "c": 3.919}, "sites": [["Sm", "4c", 0.1454, 0.25, 0.2666], ["As", "4c", 0.0016, 0.25, 0.7886], ["S", "4c", 0.3132, 0.25, 0.2641]], "relaxed_in": "r²SCAN", "starting_structure": "a measured one from the Crystallography Open Database", "slab": {"atoms": 36, "thickness_A": 11.6, "surface_cell": {"a": 3.92, "b": 17.32, "gamma": 90.0}}}, "values": {"surface_energy_J_per_m2": 1.05, "work_function_eV": null, "tensile_surface_stress_averaged_over_directions_N_per_m": 0.9, "outer_atoms_move_out_from_slab_middle_A": {"Sm": -0.28, "As": 0.0, "S": 0.15}}, "ground_state": {"method": "r²SCAN", "program": "our DFT code", "energy_above_hull_meV_per_atom": 0, "magnetic_order_without_4f_moments": "none"}, "notes_on_the_results": {"notes": ["The crystal has next to no gap, but the slab has one of 0.36 eV, and its Fermi level is taken at the middle of that. So its levels are unreliable, and aren't given as values.", "The remaining notes are on the crystal's structure and ground state.", "The ground state's bands, in r²SCAN, touch or overlap only slightly, and that functional can close a real gap."]}, "run_times": {"this_property": ["The learned potential PET-OMat, first guess at the structure, which DFT may not use (12 atoms): 10 s on 4 vCPUs (AMD EPYC).", "The learned potential PET-OMat, screening and relaxations of candidate slabs, 3 runs (at most 128 atoms): from 37 s (1 face) to 3.6 min (12 faces) on 16 vCPUs, summing to 5.0 min.", "Our DFT code, r²SCAN relaxation in a fixed cell, 4 runs (cell with vacuum): from 20 s (12 atoms, 100 k-points, 5 steps) to 82 s (36 atoms, 30 k-points, 6 steps) on 16 vCPUs, summing to 3.5 min.", "Our DFT code, r²SCAN single point, 7 runs: from 16 s (12 atoms, 196 k-points, cell with vacuum) to 73 s (36 atoms, 56 k-points, cell with vacuum) on 16 vCPUs (AMD EPYC), summing to 4.2 min.", "Our DFT code, r²SCAN single point with band energies, 4 runs (cell with vacuum): from 29 s (12 atoms, 196 k-points, bands at 39 k-points) to 95 s (36 atoms, 56 k-points, bands at 21 k-points) on 16 vCPUs (AMD EPYC), summing to 4.2 min.", "Together these used 4.5 vCPU-hours.", "These runs were for 4 cuts of its faces together."]}}